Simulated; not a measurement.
{"formula": "Rh3Bi2S2", "space_group": "C2/m", "property": "Bader charges", "method": {"name": "r²SCAN, with Bader's analysis of the density", "program": "our DFT code", "known_error": "In our tests on over 100 crystals, our DFT code's and VASP's mean charges of an element differed by 0.01 e in the median, and by about 0.3 e at most, in perchlorates, where our DFT code's match a calculation with all the electrons."}, "notes": ["Sites are numbered by element in the order of the structure's list, and are given only where an element's atoms differ by 0.05 e or more.", "A Bader charge is not an oxidation state: in a salt it's usually smaller, and in an alloy it also counts how the atoms share the space.", "Our own script averages the atoms' charges, and gives any maximum of the density on a bond between two like atoms of a non-metal or metalloid to those atoms.", "Electrons between the atoms, as in an electride, count as an atom's unless the density has a maximum there.", "The values leave out spin–orbit coupling."], "values": {"mean_charges_e": {"Rh": -0.11, "Bi": 0.71, "S": -0.54}, "charges_of_unlike_sites_e": {"Rh1": -0.07, "Rh2": -0.13, "Rh3": -0.13}, "mean_basin_volumes_Å3": {"Rh": 16.9, "Bi": 24.0, "S": 20.9}}, "structure": {"cell": {"a": 11.357, "b": 8.442, "c": 7.993, "beta": 132.8}, "sites": [["Rh", "4e", 0.25, 0.25, 0], ["Rh", "4g", 0, 0.2275, 0], ["Rh", "4i", 0.2336, 0, 0.7469], ["Bi", "4i", 0.0037, 0, 0.2514], ["Bi", "4i", 0.4874, 0, 0.2237], ["S", "8j", 0.2259, 0.2689, 0.6918]], "relaxed_in": "r²SCAN", "starting_structure": "a calculated one from the Materials Project"}, "ground_state": {"method": "r²SCAN", "program": "our DFT code", "energy_above_hull_meV_per_atom": 11, "magnetic_order": "none"}, "notes_on_the_results": {"notes": ["The remaining notes are on the crystal's structure and ground state.", "Spin–orbit coupling takes the ground state's density of states at the Fermi level from 0.30 to 0.38 per eV per atom."]}, "run_times": {"this_property": ["Our DFT code, r²SCAN single point with Bader charges (14 atoms, 7×7×7 k-mesh): 28 s on 16 vCPUs (AMD EPYC)."]}}